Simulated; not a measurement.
{"formula": "La5Ni2In4", "space_group": "Pbam", "property": "electric field gradients and quadrupole couplings", "method": {"name": "r²SCAN", "program": "our DFT code", "known_error": "In our tests on 74 crystals, none a known magnet or with a U, 83 quadrupole couplings lay typically 10% from the measured ones, but small ones can be far off, and in four salts with nearly degenerate d orbitals Fe's Mössbauer splittings were mostly 1.6 to 3 times too large."}, "notes": ["The gradients are for atoms at rest. Vzz is the tensor's principal value of largest size. A coupling is the size of eQVzz/h, for the isotope's tabulated quadrupole moment Q (Stone, IAEA, INDC(NDS)-0833, 2021). A site's number counts its element's sites in the structure's order.", "Spin–orbit coupling is left out, which can move the gradients at and beside In. In our tests it moved some heavy elements' by next to nothing, and Bi's in Bi₂Se₃ by over half.", "The gradient at Ni is less sure than the known error says. In our repeats of gradients over 0.3 × 10²¹ V/m² that passed our other checks, our DFT code's and VASP's sizes differed by over a quarter at 17 of 48 sites of Ni and 12 of 44 of Ir, against 4% of all others.", "At La1, La2, La3 and Ni, a coarser mesh of k-points may change the gradient by up to a quarter, or by 0.04 × 10²¹ V/m² where it is small.", "The gradients are those of the magnetic state, whose order, uneven filling of the orbitals or slight distortion can give a site a gradient or an asymmetry that the structure's symmetry forbids. Where it makes a site's atoms differ, the largest is given. An NQR line leaves out the hyperfine field of that order, which would split it."], "caution": "Some of these results are doubtful; see the notes after them.", "values": {"sites": {"La1": {"Vzz_1e21_V_per_m2": 14.6, "asymmetry": 0.16, "isotope": "139La", "quadrupole_coupling_size_MHz": 72.6, "highest_NQR_line_MHz": 15.5}, "La2": {"Vzz_1e21_V_per_m2": -3.72, "asymmetry": 0.87, "isotope": "139La", "quadrupole_coupling_size_MHz": 18.6, "highest_NQR_line_MHz": 3.65}, "La3": {"Vzz_1e21_V_per_m2": 3.61, "asymmetry": 0.51, "isotope": "139La", "quadrupole_coupling_size_MHz": 18.0, "highest_NQR_line_MHz": 3.75}, "Ni": {"Vzz_1e21_V_per_m2": 6.86, "asymmetry": 0.9, "isotope": "61Ni", "quadrupole_coupling_size_MHz": 26.9, "highest_NQR_line_MHz": 15.2}, "In1": {"Vzz_1e21_V_per_m2": -8.05, "asymmetry": 0.62, "Vzz_axis": "at 15° to its shortest bond (to Ni)", "isotope": "115In", "quadrupole_coupling_size_MHz": 150, "highest_NQR_line_MHz": 24.2}, "In2": {"Vzz_1e21_V_per_m2": -9.25, "asymmetry": 0.74, "Vzz_axis": "towards a neighbouring Ni", "isotope": "115In", "quadrupole_coupling_size_MHz": 173, "highest_NQR_line_MHz": 27.5}}}, "structure": {"cell": {"a": 8.336, "b": 18.56, "c": 3.807}, "sites": [["La", "2a", 0, 0, 0], ["La", "4g", 0.1207, 0.4126, 0], ["La", "4g", 0.2508, 0.2262, 0], ["Ni", "4h", 0.0075, 0.3055, 0.5], ["In", "4h", 0.0529, 0.8482, 0.5], ["In", "4h", 0.208, 0.5743, 0.5]], "relaxed_in": "r²SCAN", "starting_structure": "a guess, made by putting other elements into another crystal's structure, and relaxing or resizing it with learned potentials"}, "ground_state": {"method": "r²SCAN", "program": "our DFT code", "energy_above_hull_meV_per_atom": 2, "magnetic_order": "ferromagnetic", "kind_of_order_is_decided_in_this_method": false}, "notes_on_the_results": {"notes": ["By Löwdin's projections, In1's p orbital along the axis of Vzz holds 0.83 electrons, and the two across it 0.71 each on average; In2's p orbital along the axis of Vzz holds 0.83 electrons, and the two across it 0.70 each on average. These counts move charge from anions to cations, so they compare only between sites with like neighbours, and to about 0.03 electron. In our tests an imbalance of under 0.2 electron followed the gradient poorly.", "Where the asymmetry is near 1, Vzz's sign and axis say little.", "The remaining notes are on the crystal's structure and ground state.", "The magnetic order is undecided, since the lowest states are too close to rank with confidence. DFT often gives a metal weak moments that the real one lacks, so this one's may not be real."]}, "run_times": {"this_property": ["Our DFT code, r²SCAN single point with electric field gradients, 2 runs (22 atoms, spin-polarised): 3.0 min (160 k-points) and 3.2 min (336 k-points) on 16 vCPUs (Intel Xeon).", "Our DFT code, r²SCAN single point (22 atoms, 160 k-points, spin-polarised): 4.7 min on 16 vCPUs (Intel Xeon).", "Together these used 2.9 vCPU-hours."]}}